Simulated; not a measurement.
{"formula": "Bi3TaO7", "space_group": "C222_1", "property": "band gap", "method": {"name": "HSE06, without phonons or spin–orbit coupling, but for the values that name the coupling", "program": "dft", "known_error": "In our tests on 25 oxides of early transition metals to which it gave 2 to 4 eV, HSE06 missed the measured gap, mostly an edge of absorption, by 0.4 eV on average, and was usually too wide."}, "notes": ["The change that spin–orbit coupling makes to the gap is from HSE06 made self-consistent with it.", "Coordinates of k are in the reciprocal axes of the conventional cell."], "caution": "The crystal's structure or ground state is in some doubt; see the notes after the results.", "values": {"band_gap_eV": 3.4, "gap_type": "indirect", "valence_top_at": "zone-boundary point k = (0.5, 0.5, 0)", "conduction_bottom_at": "zone-boundary point k = (0, 1, 0)", "least_direct_gap_eV": 3.53, "least_direct_gap_at": "zone-boundary point k = (0, 1, 0)", "band_gap_with_spin_orbit_eV": 3.0, "least_direct_gap_with_spin_orbit_eV": 3.08}, "structure": {"cell": {"a": 7.876, "b": 10.931, "c": 7.608}, "sites": [["Bi", "4a", 0.0475, 0, 0], ["Bi", "8c", 0.2388, 0.2553, 0.7573], ["Ta", "4a", 0.5052, 0, 0], ["O", "4b", 0, 0.1354, 0.25], ["O", "4b", 0, 0.5527, 0.25], ["O", "4b", 0, 0.863, 0.25], ["O", "8c", 0.161, 0.3701, 0.0518], ["O", "8c", 0.2027, 0.3855, 0.4612]], "relaxed_in": "r²SCAN", "starting_structure": "a calculated one from the Alexandria database"}, "ground_state": {"method": "r²SCAN", "program": "dft", "energy_above_hull_meV_per_atom": 20, "band_gap_eV": 2.76, "band_gap_with_spin_orbit_eV": 2.35, "magnetic_order": "none"}, "notes_on_the_results": {"notes": ["The remaining notes are on the crystal's structure and ground state.", "The crystal lies 20 meV per atom above another structure of this formula, one built by analogy with a form of Gd₃TaO₇, in space group P-1."]}, "run_times": {"this_property": ["HSE06 single point with band energies, 2 runs (22 atoms): 53 s (3×3×3 k-mesh, bands at 3 k-points) and 79 s (45 k-points, bands at 5 k-points) on 16 vCPUs (AMD EPYC).", "HSE06+SOC single point with band energies (22 atoms, 3×3×3 k-mesh, bands at 3 k-points): 7.4 min on 16 vCPUs (AMD EPYC).", "Together these used 2.6 vCPU-hours."]}}